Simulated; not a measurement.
{"formula": "SrMg2Ni9", "space_group": "R-3m", "property": "orbital make-up of the electronic states", "method": {"name": "r²SCAN, with Löwdin's projections of the states", "program": "our DFT code", "known_error": "In our tests on 61 crystals, our DFT code and VASP agreed within 0.05 eV on a centre and 1 point on a share nine times in ten, but another choice of orbitals often changes a share by 10 to 60% of itself, and typically moves a centre by 0.1 eV, or by 0.3 for an early metal's d and 0.7 for a metal's p."}, "notes": ["Our DFT code projects the states on free atoms' orbitals, made orthogonal by Löwdin's method, and our own script averages over energy, so counts and shares are approximate.", "A shell's centre is the mean energy of the middle 80% of its filled states, over all its element's atoms, and its marks are the means around their 10% and 90% points. Its count includes its share of the bonds, so a formally empty shell has one too.", "Energies are from the Fermi level, and states are counted down to −12 eV. A shell may have gaps between its marks, so its centre is a mean and needn't be a level. Weight in a distant band can pull a mark far out, and the centre too.", "Densities of states are of both spins, and are converged to about 5%, except beside narrow peaks and in dips. Those at the Fermi level are averaged over about 0.1 eV, so beside a steep edge they take in its tail.", "The rest of the states lies in shells that aren't named, such as most elements' outer s, or in no orbital, as between the atoms. Most metals' empty p shells aren't projected on, so their neighbours' counts and shares take in part of that weight.", "The empty d shell of Sr is projected on for the shares, and not for the counts.", "The d shell of Sr is wide enough to take in part of the neighbours' states, so its weight at the Fermi level can be too high.", "The remaining notes are on the crystal's structure and ground state.", "r²SCAN can give a metal moments that are too large, or that the real one lacks, and can choose the wrong order."], "values": {"filled_shells": {"Ni 3d": {"electrons_per_atom": 8.9, "centre_eV": -1.85, "lower_mark_eV": -3.4, "upper_mark_eV": -0.5}}, "states_at_the_fermi_level_per_eV_per_atom": 0.78, "mean_states_per_eV_per_atom_in_ranges_from_the_fermi_level": {"−1.5 to 0 eV": 1.96, "−0.3 to 0 eV": 1.04, "0 to 0.3 eV": 0.66, "0 to 1.5 eV": 0.51}, "shares_at_the_fermi_level_percent": {"Ni 3d": 82, "Sr 4d": 3, "the rest": 15}, "states_at_the_fermi_level_per_eV_per_atom_of_its_element": {"Sr 4d": 0.26, "Ni 3d": 0.85}}, "structure": {"cell": {"a": 4.884, "c": 23.397}, "sites": [["Sr", "3a", 0, 0, 0], ["Mg", "6c", 0, 0, 0.1444], ["Ni", "3b", 0, 0, 0.5], ["Ni", "6c", 0, 0, 0.3337], ["Ni", "18h", 0.1651, 0.8349, 0.2483]], "relaxed_in": "r²SCAN", "starting_structure": "a calculated one, made by putting other elements into a structure from the Materials Project or the Crystallography Open Database and relaxing it with the learned potential PET-OMat"}, "ground_state": {"method": "r²SCAN", "program": "our DFT code", "energy_above_hull_meV_per_atom": 33, "magnetic_order": "ferromagnetic"}, "notes_on_the_results": {"notes": ["Within 1.5 eV of the Fermi level the density of states, per eV and atom and averaged over about 0.1 eV, is highest (2.65) at −1.10 eV. Within 1.5 eV of the Fermi level it is lowest (0.34) at +0.95 eV."]}, "run_times": {"this_property": ["Our DFT code, r²SCAN single point with density of states, 2 runs (12 atoms, 9×9×9 k-mesh, 16×16×16 k-mesh for the density of states, spin-polarised): 88 s to 1.7 min each on 16 vCPUs (AMD EPYC).", "Of these, the runs added for the analysis of the shells (methods run: r²SCAN) used 27 vCPU-minutes.", "Of these, the runs added for the analysis of the Fermi level (methods run: r²SCAN) used 23 vCPU-minutes.", "A calculation may also rest on runs that weren't added for it."]}}